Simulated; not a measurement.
{"formula": "Sr3Pt4Zn7", "space_group": "C2/m", "property": "Bader charges", "method": {"name": "r²SCAN, with Bader's analysis of the density", "program": "our DFT code", "known_error": "In our tests on over 100 crystals, our DFT code's and VASP's mean charges of an element differed by 0.01 e in the median, and by about 0.3 e at most, in perchlorates, where our DFT code's match a calculation with all the electrons."}, "notes": ["Sites are numbered by element in the order of the structure's list, and are given only where an element's atoms differ by 0.05 e or more.", "A Bader charge is not an oxidation state: in a salt it's usually smaller, and in an alloy it also counts how the atoms share the space.", "Our own script averages the atoms' charges, and gives any maximum of the density on a bond between two like atoms of a non-metal or metalloid to those atoms.", "Electrons between the atoms, as in an electride, count as an atom's unless the density has a maximum there.", "The values leave out spin–orbit coupling."], "structure": {"cell": {"a": 16.003, "b": 4.388, "c": 9.604, "beta": 125.7}, "sites": [["Sr", "2a", 0, 0, 0], ["Sr", "4i", 0.3058, 0, 0.3024], ["Pt", "4i", 0.1124, 0, 0.8246], ["Pt", "4i", 0.3357, 0, 0.7094], ["Zn", "2c", 0, 0, 0.5], ["Zn", "4i", 0.1495, 0, 0.4177], ["Zn", "4i", 0.3193, 0, 0.9754], ["Zn", "4i", 0.4992, 0, 0.7224]], "relaxed_in": "r²SCAN", "starting_structure": "a calculated one from the Alexandria database"}, "values": {"mean_charges_e": {"Sr": 1.38, "Pt": -1.34, "Zn": 0.17}, "charges_of_unlike_sites_e": {"Sr1": 1.41, "Sr2": 1.36, "Pt1": -1.3, "Pt2": -1.38, "Zn1": 0.03, "Zn2": 0.19, "Zn3": 0.21, "Zn4": 0.19}, "mean_basin_volumes_Å3": {"Sr": 17.5, "Pt": 26.8, "Zn": 16.3}}, "ground_state": {"method": "r²SCAN", "program": "our DFT code", "energy_above_hull_meV_per_atom": 48, "magnetic_order": "none"}, "run_times": {"this_property": ["Our DFT code, r²SCAN single point with Bader charges (14 atoms, 324 k-points): 23 s on 16 vCPUs (AMD EPYC)."]}}